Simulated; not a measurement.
{"material": "amorphous Bi₆₂Ti₃₁Zn₇ oxide", "family": "optical oxide films and glasses", "design": {"base": "Bi", "second": "Zn", "second_percent": 7, "third": "Ti", "third_percent": 31, "fourth": null, "fourth_percent": 0}, "nominal_atomic_percent": {"Bi": 23.66, "O": 61.83, "Ti": 11.83, "Zn": 2.67}, "method": "One cell of this glass, which learned potentials quenched from the melt and DFT then relaxed. One cell's values scatter about the glass's. Springs kept the hot anions from pairing. So fast a quench leaves more disorder than a real glass has, and the composition may really crystallise or unmix. VASP then calculated the cells in r²SCAN+rVV10 at one k-point, without spin. A cell counts as relaxed if no force is over 0.15 eV/Å. A learned potential proposes how the ions follow a strain or a field, and directions in which it slides are pinned. That can leave one cell's modulus a fifth too high. The moduli are Voigt's averages, an upper bound. Neighbours are counted within 1.32 times the cation's usual distance to its three nearest anions, and their means are over the cations. The mean bond length averages each kind of bond's median. The formation energy is from the elements' crystals and molecules, whose runs had their own cutoff and k-meshes, with no correction. The electrons' responses are plain r²SCAN's. The spectrum is of independent electrons on a finer mesh, with the empty bands raised by HSE06's shift. Tauc's line is fitted where α is 30,000 to 200,000 per cm, and no gap is given where it ends well below the cells' lowest transitions. The index is at 633 nm, from ε∞ in a finite field, with that spectrum's dispersion.", "check_against_measurements": {"summary": "Against measurements on dense films and bulk glasses of oxides and oxynitrides, this method's mean error, and its root-mean-square error in a change, were: density 1% low and 5% (45 cases); Young's modulus 18% low and 21% (29 cases); index 1% high and 3% (34 cases); dielectric constant κ 3% low and 37% (76 cases); Tauc gap 13% low and 23% (31 cases, and 1 with no value). Over amorphous materials of all sorts, they were 1% high and 2% for 50 bond lengths, and 1% high and 13% for 53 coordination numbers. No formation energy or thermal conductivity was compared.", "properties": {"density": {"bar": "met", "least_change_taken_as_resolved": "12%"}, "Young's modulus": {"bar": "missed, with an error in a change of 21% (23% among films), against a bar of 11% and 64% for predicting no change", "least_change_taken_as_resolved": "26%"}, "refractive index": {"bar": "missed, with an error in a change of 4.1% among films, against a bar of 3.5% and 19% for predicting no change", "least_change_taken_as_resolved": "7%"}, "dielectric constant κ": {"bar": "missed, with an error in a change of 37% (45% among films), against a bar of 15% and 90% for predicting no change", "least_change_taken_as_resolved": "57%"}, "Tauc gap": {"bar": "missed, with an error in a change of 23%, against a bar of 9% and 39% for predicting no change", "least_change_taken_as_resolved": "26%"}, "mean bond length": {"bar": "missed, with an error in a change of 2.7% among films, against a bar of 2% and 22% for predicting no change", "least_change_taken_as_resolved": "4%"}, "mean coordination number": {"bar": "missed, with an error in a change of 13% (15% among films), against a bar of 10% and 69% for predicting no change", "least_change_taken_as_resolved": "17%"}}}, "atoms_in_the_cell": {"Bi": 24, "O": 63, "Ti": 12, "Zn": 3}, "density_g_per_cm3": 7.105, "youngs_modulus_gpa": 64.581, "mean_coordination": 5.282, "mean_bond_length_angstrom": 2.176, "formation_energy_ev_per_atom": -2.032, "bulk_modulus_gpa": 53.149, "shear_modulus_gpa": 24.887, "hse06_gap_between_levels_at_gamma_ev": 3.718, "failures": ["It gave no response to a field. The electrons didn't reach self-consistency."], "structure_from_the_learned_potential": {"cubic_cell_side_angstrom": 11.718, "positions_angstrom": {"Bi": [[6.445, 6.737, 2.063], [9.142, 7.137, 5.042], [5.218, 0.894, 4.076], [6.886, 4.439, 6.104], [1.837, 10.904, 1.511], [5.823, 10.264, 1.688], [2.403, 6.918, 2.094], [9.336, 10.109, 0.869], [2.011, 3.315, 2.775], [4.224, 9.001, 7.727], [11.024, 0.024, 9.982], [10.542, 5.783, 1.799], [1.089, 2.956, 8.294], [8.597, 10.608, 4.925], [8.467, 9.07, 8.456], [0.381, 4.593, 5.355], [9.747, 5.318, 8.84], [0.533, 0.489, 5.018], [7.665, 0.725, 10.526], [10.752, 2.327, 1.021], [9.218, 2.042, 6.973], [0.204, 8.308, 11.071], [4.815, 3.018, 8.939], [2.78, 6.177, 8.798]], "O": [[0.255, 6.199, 0.309], [8.359, 4.12, 7.731], [9.966, 8.894, 3.695], [10.984, 3.322, 6.944], [3.615, 10.984, 3.367], [0.426, 10.487, 3.166], [7.514, 6.44, 6.349], [4.66, 4.309, 7.092], [8.766, 2.784, 2.021], [2.395, 10.518, 5.942], [1.127, 0.801, 7.095], [6.359, 1.847, 7.985], [2.477, 3.364, 10.161], [7.993, 4.787, 4.064], [0.328, 1.812, 10.826], [9.629, 1.328, 8.872], [6.008, 3.46, 2.147], [2.654, 6.031, 11.089], [0.468, 4.919, 9.422], [9.036, 8.861, 6.276], [6.565, 11.068, 3.801], [1.006, 2.635, 4.665], [3.721, 2.833, 0.683], [5.568, 10.826, 8.906], [2.482, 5.155, 4.48], [7.295, 8.002, 4.217], [9.649, 0.822, 11.552], [11.682, 10.389, 0.204], [2.592, 0.352, 11.17], [3.388, 1.782, 8.058], [5.083, 1.16, 10.681], [7.688, 11.306, 6.805], [5.229, 5.953, 5.014], [10.673, 9.161, 8.442], [2.013, 8.447, 0.625], [7.578, 5.773, 0.505], [4.469, 10.085, 11.48], [0.192, 7.23, 2.791], [6.198, 8.451, 7.183], [1.31, 7.667, 8.419], [1.923, 4.468, 6.926], [10.102, 4.133, 0.093], [1.202, 3.648, 0.712], [2.25, 8.503, 3.539], [7.326, 11.22, 0.577], [5.283, 0.793, 1.831], [4.662, 0.031, 6.367], [9.163, 10.257, 10.451], [0.052, 4.355, 2.901], [6.984, 2.642, 11.385], [7.088, 2.105, 4.514], [0.203, 8.466, 5.616], [4.719, 8.794, 4.988], [10.219, 0.397, 5.556], [10.03, 8.024, 0.39], [7.326, 8.447, 1.053], [3.481, 6.962, 6.775], [4.07, 7.817, 9.498], [8.624, 7.139, 9.459], [2.912, 10.878, 8.815], [10.571, 6.488, 7.241], [4.532, 7.491, 1.373], [1.538, 1.358, 1.765]], "Ti": [[7.52, 3.267, 3.197], [0.054, 8.774, 3.793], [5.399, 2.273, 0.801], [1.28, 4.896, 11.069], [6.075, 7.597, 5.533], [11.587, 8.037, 7.378], [4.125, 11.376, 10.296], [2.121, 2.104, 11.517], [3.652, 5.391, 5.894], [3.235, 9.683, 4.528], [6.106, 0.123, 7.477], [2.836, 0.144, 7.315]], "Zn": [[8.308, 7.34, 11.353], [8.163, 3.958, 0.338], [3.842, 8.168, 11.376]]}}, "structure_relaxed_by_dft": {"cubic_cell_side_angstrom": 11.666, "positions_angstrom": {"Bi": [[6.41, 6.655, 2.084], [9.063, 7.021, 5.041], [5.202, 0.895, 4.045], [6.78, 4.355, 6.102], [1.809, 10.779, 1.475], [5.783, 10.144, 1.686], [2.341, 6.886, 2.106], [9.289, 10.024, 0.922], [2.022, 3.272, 2.779], [4.215, 9.006, 7.694], [10.989, 11.636, 9.933], [10.476, 5.749, 1.768], [1.095, 2.959, 8.278], [8.548, 10.531, 4.894], [8.391, 9.015, 8.406], [0.375, 4.601, 5.303], [9.753, 5.245, 8.754], [0.523, 0.464, 4.992], [7.685, 0.657, 10.473], [10.77, 2.337, 0.983], [9.149, 2.029, 6.967], [0.193, 8.233, 10.978], [4.806, 3.03, 9.009], [2.769, 6.162, 8.711]], "O": [[0.371, 6.18, 0.387], [8.251, 4.082, 7.738], [9.858, 8.797, 3.656], [10.886, 3.4, 7.026], [3.602, 10.978, 3.347], [0.303, 10.457, 3.087], [7.411, 6.374, 6.364], [4.661, 4.356, 7.106], [8.776, 2.834, 1.993], [2.342, 10.567, 5.882], [1.072, 0.845, 7.1], [6.333, 1.855, 7.967], [2.543, 3.355, 10.134], [7.968, 4.787, 4.053], [0.36, 1.835, 10.724], [9.515, 1.269, 8.879], [5.996, 3.456, 2.166], [2.753, 6.05, 11.059], [0.563, 4.995, 9.402], [8.984, 8.796, 6.256], [6.52, 10.969, 3.82], [1.024, 2.616, 4.698], [3.712, 2.803, 0.727], [5.522, 10.773, 8.856], [2.424, 5.18, 4.421], [7.218, 7.921, 4.195], [9.637, 0.783, 11.525], [11.642, 10.318, 0.16], [2.529, 0.294, 11.115], [3.366, 1.832, 8.015], [5.002, 1.202, 10.589], [7.657, 11.266, 6.789], [5.185, 5.873, 4.923], [10.627, 9.158, 8.418], [1.981, 8.439, 0.616], [7.502, 5.723, 0.46], [4.44, 10.036, 11.431], [0.178, 7.136, 2.877], [6.19, 8.434, 7.144], [1.312, 7.692, 8.349], [1.946, 4.49, 6.883], [10.09, 4.162, 0.028], [1.23, 3.635, 0.705], [2.196, 8.562, 3.473], [7.314, 11.121, 0.601], [5.324, 0.772, 1.804], [4.635, 0.064, 6.318], [9.139, 10.179, 10.425], [0.039, 4.28, 2.88], [6.96, 2.598, 11.335], [7.12, 2.07, 4.505], [0.212, 8.567, 5.588], [4.666, 8.746, 4.964], [10.156, 0.4, 5.549], [10.01, 7.915, 0.42], [7.322, 8.394, 1.094], [3.477, 6.95, 6.69], [4.107, 7.789, 9.435], [8.615, 7.082, 9.388], [2.892, 10.862, 8.751], [10.533, 6.498, 7.153], [4.517, 7.486, 1.407], [1.515, 1.349, 1.712]], "Ti": [[7.527, 3.259, 3.191], [11.662, 8.75, 3.768], [5.411, 2.271, 0.816], [1.386, 4.902, 11.041], [6.012, 7.523, 5.517], [11.526, 8.062, 7.323], [4.088, 11.323, 10.242], [2.144, 2.059, 11.487], [3.618, 5.373, 5.841], [3.208, 9.675, 4.504], [6.074, 0.148, 7.441], [2.8, 0.214, 7.272]], "Zn": [[8.277, 7.278, 11.282], [8.153, 3.929, 0.303], [3.837, 8.057, 11.322]]}}, "run_times": ["melt and quench on the learned potential PET-MAD-S 1.6 (with VASP's single points, to correct its pressure), 6 runs (100 to 102 atoms): 5,431 to 8,345 s each on 4 vCPUs (AMD EPYC).", "r²SCAN+rVV10 relaxation in VASP, 6 runs (100 to 102 atoms): 1,578 to 20,137 s each on 16 vCPUs (AMD EPYC, Intel Xeon).", "r²SCAN response to a field in VASP, 2 runs (100 to 102 atoms): 1,846 to 5,727 s each on 16 vCPUs (AMD EPYC, Intel Xeon).", "a step, with no result, 2 runs: 3,168 to 3,882 s each on 16 vCPUs (AMD EPYC).", "r²SCAN+rVV10 elastic constants in VASP, 4 runs (100 to 102 atoms): 3,069 to 8,630 s each on 16 vCPUs (AMD EPYC).", "HSE06 levels in VASP, 3 runs (100 to 102 atoms): 366 to 423 s each on 16 vCPUs (AMD EPYC).", "r²SCAN optical spectrum in VASP, 3 runs (100 to 102 atoms): 943 to 1,550 s each on 16 vCPUs (AMD EPYC).", "r²SCAN+rVV10 force constants in VASP (100 atoms): 1,470 s on 16 vCPUs (AMD EPYC).", "r²SCAN response to a field in VASP, with no result: 6,857 s on 16 vCPUs (Intel Xeon)."]}